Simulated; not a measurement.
{"formula": "C11H21AuCl4N2", "space_group": "Cmc2_1", "property": "electric field gradients and quadrupole couplings", "method": {"name": "r²SCAN+rVV10", "program": "dft", "known_error": "These runs use's own PAW data, which differ from the ground state's."}, "notes": ["The gradients are for atoms at rest. Vzz is the tensor's principal value of largest size. A coupling is the size of eQVzz/h, for the isotope's tabulated quadrupole moment Q (Stone, IAEA, INDC(NDS)-0833, 2021). A site's number counts its element's sites in the structure's order.", "Spin–orbit coupling is left out, which can move the gradients at and beside Au. In our tests it moved some heavy elements' by next to nothing, and Bi's in Bi₂Se₃ by over half.", "Our tests had no ²H, and no ¹⁴N in a molecule. Where water or a CH₃, NH₃ or NH₄ group turns, a measured coupling is an average, and can be far smaller."], "caution": "The crystal's structure or ground state is in some doubt; see the notes after the results.", "structure": {"cell": {"a": 9.762, "b": 14.591, "c": 11.505}, "sites": [["N", "4a", 0, 0.1459, -0.0005], ["N", "4a", 0, 0.2781, 0.0858], ["H", "4a", 0, 0.0653, 0.7236], ["H", "4a", 0, 0.0619, 0.1526], ["H", "4a", 0, 0.229, 0.2624], ["H", "4a", 0, 0.2705, 0.8995], ["H", "4a", 0, 0.5035, 0.0127], ["H", "8b", 0.0913, 0.1603, 0.778], ["H", "8b", 0.0909, 0.4147, 0.9421], ["H", "8b", 0.1298, 0.3643, 0.2614], ["H", "8b", 0.13, 0.0192, 0.5102], ["H", "8b", 0.1341, 0.038, 0.3593], ["H", "8b", 0.1328, 0.4742, 0.1957], ["H", "8b", 0.2206, 0.0582, 0.9194], ["H", "8b", 0.22, 0.3807, 0.1294], ["Au", "4a", 0, 0.2942, 0.5811], ["C", "4a", 0, 0.0726, 0.9092], ["C", "4a", 0, 0.1182, 0.7905], ["C", "4a", 0, 0.1299, 0.1171], ["C", "4a", 0, 0.2125, 0.1712], ["C", "4a", 0, 0.2365, 0.9824], ["C", "4a", 0, 0.3789, 0.1089], ["C", "4a", 0, 0.4302, 0.9938], ["C", "8b", 0.1291, 0.4007, 0.1785], ["C", "8b", 0.1294, 0.0152, 0.9259], ["Cl", "8b", 0.1664, 0.3398, 0.7099], ["Cl", "8b", 0.1665, 0.2467, 0.453]], "relaxed_in": "r²SCAN+rVV10", "starting_structure": "a measured one from the Crystallography Open Database"}, "values": {"sites": {"N1": {"Vzz_1e21_V_per_m2": -4.16, "asymmetry": 0.14, "isotope": "14N", "quadrupole_coupling_size_MHz": 2.05, "highest_NQR_line_MHz": 1.61}, "N2": {"Vzz_1e21_V_per_m2": -3.86, "asymmetry": 0.21, "isotope": "14N", "quadrupole_coupling_size_MHz": 1.91, "highest_NQR_line_MHz": 1.53}, "H1": {"Vzz_1e21_V_per_m2": 2.81, "asymmetry": 0.04, "isotope": "2H", "quadrupole_coupling_size_MHz": 0.194, "highest_NQR_line_MHz": 0.147}, "H2": {"Vzz_1e21_V_per_m2": 2.97, "asymmetry": 0.11, "isotope": "2H", "quadrupole_coupling_size_MHz": 0.205, "highest_NQR_line_MHz": 0.159}, "H3": {"Vzz_1e21_V_per_m2": 2.73, "asymmetry": 0.12, "isotope": "2H", "quadrupole_coupling_size_MHz": 0.189, "highest_NQR_line_MHz": 0.147}, "H4": {"Vzz_1e21_V_per_m2": 2.7, "asymmetry": 0.13, "isotope": "2H", "quadrupole_coupling_size_MHz": 0.186, "highest_NQR_line_MHz": 0.146}, "H5": {"Vzz_1e21_V_per_m2": 2.7, "asymmetry": 0.04, "isotope": "2H", "quadrupole_coupling_size_MHz": 0.186, "highest_NQR_line_MHz": 0.142}, "H6": {"Vzz_1e21_V_per_m2": 2.6, "asymmetry": 0.03, "isotope": "2H", "quadrupole_coupling_size_MHz": 0.18, "highest_NQR_line_MHz": 0.136}, "H7": {"Vzz_1e21_V_per_m2": 2.64, "asymmetry": 0.03, "isotope": "2H", "quadrupole_coupling_size_MHz": 0.182, "highest_NQR_line_MHz": 0.138}, "H8": {"Vzz_1e21_V_per_m2": 2.63, "asymmetry": 0.05, "isotope": "2H", "quadrupole_coupling_size_MHz": 0.182, "highest_NQR_line_MHz": 0.139}, "H9": {"Vzz_1e21_V_per_m2": 2.71, "asymmetry": 0.05, "isotope": "2H", "quadrupole_coupling_size_MHz": 0.187, "highest_NQR_line_MHz": 0.143}, "H10": {"Vzz_1e21_V_per_m2": 2.68, "asymmetry": 0.04, "isotope": "2H", "quadrupole_coupling_size_MHz": 0.185, "highest_NQR_line_MHz": 0.141}, "H11": {"Vzz_1e21_V_per_m2": 2.62, "asymmetry": 0.04, "isotope": "2H", "quadrupole_coupling_size_MHz": 0.181, "highest_NQR_line_MHz": 0.138}, "H12": {"Vzz_1e21_V_per_m2": 2.65, "asymmetry": 0.04, "isotope": "2H", "quadrupole_coupling_size_MHz": 0.183, "highest_NQR_line_MHz": 0.139}, "H13": {"Vzz_1e21_V_per_m2": 2.66, "asymmetry": 0.04, "isotope": "2H", "quadrupole_coupling_size_MHz": 0.184, "highest_NQR_line_MHz": 0.14}, "Au": {"Vzz_1e21_V_per_m2": 7.94, "asymmetry": 0.06, "Vzz_axis": "at 90° to its shortest bond (to Cl)", "isotope": "197Au", "quadrupole_coupling_size_MHz": 105, "highest_NQR_line_MHz": 52.5}, "C1": {"Vzz_1e21_V_per_m2": 3.9, "asymmetry": 0.02}, "C2": {"Vzz_1e21_V_per_m2": 0.88, "asymmetry": 0.42}, "C3": {"Vzz_1e21_V_per_m2": -2.32, "asymmetry": 0.48}, "C4": {"Vzz_1e21_V_per_m2": -2.8, "asymmetry": 0.11}, "C5": {"Vzz_1e21_V_per_m2": -2.18, "asymmetry": 0.02}, "C6": {"Vzz_1e21_V_per_m2": 4.05, "asymmetry": 0.01}, "C7": {"Vzz_1e21_V_per_m2": 0.88, "asymmetry": 0.09}, "C8": {"Vzz_1e21_V_per_m2": 1.05, "asymmetry": 0.21}, "C9": {"Vzz_1e21_V_per_m2": 0.94, "asymmetry": 0.31}, "Cl1": {"Vzz_1e21_V_per_m2": 29.2, "asymmetry": 0.16, "isotope": "35Cl", "quadrupole_coupling_size_MHz": 57.7, "highest_NQR_line_MHz": 29.0}, "Cl2": {"Vzz_1e21_V_per_m2": 28.8, "asymmetry": 0.14, "isotope": "35Cl", "quadrupole_coupling_size_MHz": 56.8, "highest_NQR_line_MHz": 28.5}}}, "ground_state": {"method": "r²SCAN+rVV10", "program": "dft", "energy_above_hull_meV_per_atom": 132, "magnetic_order": "none"}, "notes_on_the_results": {"notes": ["Among the atoms of Au, Vzz lies along 2 different directions.", "By Löwdin's projections in the DFT code, Au's d orbitals hold 9.24 electrons, and dxy + dx²−y² − (dxz + dyz)/2 − dz² is −0.58, with z along the axis of Vzz. These counts move charge from anions to cations, so they compare only between sites with like neighbours, and to about 0.03 electron. A positive imbalance makes Vzz more positive, but uneven p orbitals, which aren't counted, often outweigh it.", "The gradient at Au is less sure than the known error says. Those of linear gold(I) were 11 to 38% too small, and those of square-planar gold(III) up to 1.9 mm/s off, most of all where the measured one is near zero.", "The remaining notes are on the crystal's structure and ground state.", "In our tests on crystals of molecules, so narrow a gap in r²SCAN+rVV10 was typically 25 to 40% narrower than HSE06's."]}, "run_times": {"this_property": ["r²SCAN+rVV10 single point with electric field gradients (78 atoms, 48 k-points): 2.4 min on 4 vCPUs (Intel Xeon).", "r²SCAN+rVV10 single point (78 atoms, 48 k-points): 60 s on 16 vCPUs (Intel Xeon).", "Together these used 25 vCPU-minutes."]}}